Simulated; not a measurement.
{"formula": "Nb2VIr9", "space_group": "P4/mmm", "property": "orbital make-up of the electronic states", "method": {"name": "r²SCAN, with Löwdin's projections of the states", "program": "our DFT code", "known_error": "In our tests on 61 crystals, our DFT code and VASP agreed within 0.05 eV on a centre and 1 point on a share nine times in ten, but another choice of orbitals often changes a share by 10 to 60% of itself, and typically moves a centre by 0.1 eV, or by 0.3 for an early metal's d and 0.7 for a metal's p."}, "notes": ["Our DFT code projects the states on free atoms' orbitals, made orthogonal by Löwdin's method, and our own script averages over energy, so counts and shares are approximate.", "A shell's centre is the mean energy of the middle 80% of its filled states, over all its element's atoms, and its marks are the means around their 10% and 90% points. Its count includes its share of the bonds, so a formally empty shell has one too.", "Energies are from the Fermi level, and states are counted down to −12 eV, or −17 for Nb 4d and V 3d. A shell may have gaps between its marks, so its centre is a mean and needn't be a level. Weight in a distant band can pull a mark far out, and the centre too.", "Densities of states are of both spins, and are converged to about 5%, except beside narrow peaks and in dips. Those at the Fermi level are averaged over about 0.1 eV, so beside a steep edge they take in its tail.", "The rest of the states lies in shells that aren't named, such as most elements' outer s, or in no orbital, as between the atoms. Most metals' empty p shells aren't projected on, so their neighbours' counts and shares take in part of that weight.", "These states are calculated without spin–orbit coupling, which would split Ir 5d."], "values": {"filled_shells": {"Nb 4d": {"electrons_per_atom": 4.1, "centre_eV": -3.86, "lower_mark_eV": -6.7, "upper_mark_eV": -1.2}, "V 3d": {"electrons_per_atom": 3.8, "centre_eV": -2.74, "lower_mark_eV": -6.0, "upper_mark_eV": -0.8}, "Ir 5d": {"electrons_per_atom": 7.9, "centre_eV": -3.7, "lower_mark_eV": -6.3, "upper_mark_eV": -1.1}}, "states_at_the_fermi_level_per_eV_per_atom": 0.34, "mean_states_per_eV_per_atom_in_ranges_from_the_fermi_level": {"−1.5 to 0 eV": 0.78, "−0.3 to 0 eV": 0.41, "0 to 0.3 eV": 0.37, "0 to 1.5 eV": 0.85}, "shares_at_the_fermi_level_percent": {"Ir 5d": 71, "V 3d": 12, "Nb 4d": 9, "the rest": 8}, "states_at_the_fermi_level_per_eV_per_atom_of_its_element": {"Nb 4d": 0.2, "V 3d": 0.48, "Ir 5d": 0.33}}, "structure": {"cell": {"a": 3.87, "c": 11.611}, "sites": [["Nb", "2g", 0, 0, 0.3309], ["V", "1a", 0, 0, 0], ["Ir", "1c", 0.5, 0.5, 0], ["Ir", "2e", 0, 0.5, 0.5], ["Ir", "2h", 0.5, 0.5, 0.3315], ["Ir", "4i", 0, 0.5, 0.1612]], "relaxed_in": "r²SCAN", "starting_structure": "a calculated one from the Alexandria database"}, "ground_state": {"method": "r²SCAN", "program": "our DFT code", "energy_above_hull_meV_per_atom": 20, "magnetic_order": "none"}, "notes_on_the_results": {"notes": ["Within 1.5 eV of the Fermi level the density of states, per eV and atom and averaged over about 0.1 eV, is highest (1.26) at the lower end of that range. Within 1.5 eV of the Fermi level it is lowest (0.34) at the Fermi level."]}, "run_times": {"this_property": ["Our DFT code, r²SCAN single point with density of states (12 atoms, 243 k-points, 1,734-point k-mesh for the density of states): 18 s on 16 vCPUs (AMD EPYC)."]}}